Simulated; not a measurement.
{"formula": "W18O49", "space_group": "P2/m", "property": "a calculation that gave no result", "of": "relaxed structure and ground state", "method": {"name": "SCAN", "program": "VASP 6.6.1", "in_general": "The crystal is relaxed with density functional theory in VASP, a plane-wave PAW code, using SCAN, a meta-GGA functional, with spin. DFT starts from a learned potential's guess (PET-MAD or PET-OMat) where that lies near the starting structure, and from the starting structure too where the guess goes far. A few collinear magnetic orders are tried wherever a moment survives, and the relaxation keeps the starting symmetry unless such an order lowers it. All this is at 0 K, for perfectly ordered crystals, without zero-point energy, spin–orbit coupling, a Hubbard U or long-range dispersion forces. VASP gives the energies, forces and stresses, and our own optimiser moves the atoms and the cell, with the stress corrected for the finite cutoff.", "caveats": ["This is the oxide that is also written WO₂.₇₂."]}, "notes": ["Its times may leave out other runs that it had begun."], "structure": {"relaxed_in": null, "starting_structure": "a calculated one from the Materials Project", "before_relaxation": {"space_group": "P2/m", "cell": {"a": 14.199, "b": 3.859, "c": 18.287, "beta": 109.71}, "sites": [["W", "2m", 0.0254, 0, 0.7766], ["W", "2m", 0.083, 0, 0.5834], ["W", "2m", 0.1252, 0, 0.0849], ["W", "2m", 0.1921, 0, 0.4176], ["W", "2m", 0.2537, 0, 0.7605], ["W", "2m", 0.2865, 0, 0.9506], ["W", "2m", 0.3449, 0, 0.2797], ["W", "2m", 0.3725, 0, 0.6277], ["W", "2m", 0.4998, 0, 0.8568], ["O", "1a", 0, 0, 0], ["O", "2m", 0.0289, 0, 0.146], ["O", "2m", 0.0738, 0, 0.4687], ["O", "2m", 0.0862, 0, 0.312], ["O", "2m", 0.105, 0, 0.6998], ["O", "2m", 0.1756, 0, 0.8413], ["O", "2m", 0.2067, 0, 0.0231], ["O", "2m", 0.2267, 0, 0.1898], ["O", "2m", 0.2336, 0, 0.6398], ["O", "2m", 0.2896, 0, 0.3589], ["O", "2m", 0.3081, 0, 0.5215], ["O", "2m", 0.3619, 0, 0.8711], ["O", "2m", 0.3891, 0, 0.7455], ["O", "2m", 0.4115, 0, 0.1961], ["O", "2m", 0.4145, 0, 0.0414], ["O", "2m", 0.4882, 0, 0.3512], ["O", "2n", 0.0338, 0.5, 0.7772], ["O", "2n", 0.0812, 0.5, 0.5835], ["O", "2n", 0.1251, 0.5, 0.0878], ["O", "2n", 0.1899, 0.5, 0.4208], ["O", "2n", 0.2527, 0.5, 0.7606], ["O", "2n", 0.2853, 0.5, 0.9495], ["O", "2n", 0.3498, 0.5, 0.2793], ["O", "2n", 0.3721, 0.5, 0.6322], ["O", "2n", 0.4906, 0.5, 0.8563]]}}, "notes_on_the_results": {"notes": ["It was stopped before it finished."]}, "run_times": {"this_calculation": ["The learned potential PET-MAD, first guess at the structure, which DFT may not use (67 atoms): 29 s on 4 vCPUs (Intel Xeon).", "VASP, SCAN single point, 2 runs (67 atoms, 6 k-points, spin-polarised, light settings): 2.6 to 5.8 h each on 16 vCPUs (AMD EPYC).", "The learned potential PET-OMat, finite-difference Hessian to precondition DFT's relaxation, 2 runs (67 atoms): 30 to 32 s each on 4 vCPUs.", "VASP, SCAN relaxation, unfinished, 2 runs (67 atoms, spin-polarised): 5.0 h (24 k-points) and 5.0 h (12 k-points) on 32 vCPUs.", "Together these used 455 vCPU-hours."]}}